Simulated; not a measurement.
{"formula": "GdYRu2Si4", "space_group": "Pm", "property": "orbital make-up of the electronic states", "method": {"name": "r²SCAN, with Löwdin's projections of the states", "program": "our DFT code", "known_error": "In our tests on 61 crystals, our DFT code and VASP agreed within 0.05 eV on a centre and 1 point on a share nine times in ten, but another choice of orbitals often changes a share by 10 to 60% of itself, and typically moves a centre by 0.1 eV, or by 0.3 for an early metal's d and 0.7 for a metal's p."}, "notes": ["Our DFT code projects the states on free atoms' orbitals, made orthogonal by Löwdin's method, and our own script averages over energy, so counts and shares are approximate.", "A shell's centre is the mean energy of the middle 80% of its filled states, over all its element's atoms, and its marks are the means around their 10% and 90% points. Its count includes its share of the bonds, so a formally empty shell has one too.", "r²SCAN puts Gd's filled 4f states about 3 eV too high, and its empty ones too low.", "Energies are from the Fermi level, and states are counted down to −12 eV, or −17 for Gd 5d, Y 4d and Si 3p. A shell may have gaps between its marks, so its centre is a mean and needn't be a level. Weight in a distant band can pull a mark far out, and the centre too.", "Densities of states are of both spins, and are converged to about 5%, except beside narrow peaks and in dips. Those at the Fermi level are averaged over about 0.1 eV, so beside a steep edge they take in its tail.", "The rest of the states lies in shells that aren't named, such as most elements' outer s, or in no orbital, as between the atoms. Most metals' empty p shells aren't projected on, so their neighbours' counts and shares take in part of that weight.", "The d shells of Gd and Y are wide enough to take in part of the neighbours' states, so their weight in the filled states and at the Fermi level can be too high.", "These states are calculated without spin–orbit coupling, which would split Gd 4f.", "The remaining notes are on the crystal's structure and ground state.", "r²SCAN can choose the wrong magnetic order in a metal."], "caution": "The crystal's structure or ground state is in some doubt; see the notes after the results.", "structure": {"cell": {"a": 4.426, "b": 4.008, "c": 8.173, "beta": 101.72}, "sites": [["Gd", "1a", 0, 0, 0], ["Y", "1b", 0.1663, 0.5, 0.4023], ["Ru", "1a", 0.6996, 0, 0.5855], ["Ru", "1b", 0.465, 0.5, 0.8141], ["Si", "1a", 0.2472, 0, 0.6905], ["Si", "1a", 0.6165, 0, 0.2914], ["Si", "1b", 0.5485, 0.5, 0.1095], ["Si", "1b", 0.9176, 0.5, 0.7093]], "relaxed_in": "r²SCAN", "starting_structure": "a calculated one from the Open Quantum Materials Database"}, "values": {"filled_shells": {"Gd 5d": {"electrons_per_atom": 2.3, "centre_eV": -2.68, "lower_mark_eV": -7.9, "upper_mark_eV": -0.4}, "Gd 4f": {"electrons_per_atom": 7.0, "centre_eV": -5.27, "lower_mark_eV": -5.4, "upper_mark_eV": -5.2}, "Y 4d": {"electrons_per_atom": 2.1, "centre_eV": -2.6, "lower_mark_eV": -7.8, "upper_mark_eV": -0.4}, "Ru 4d": {"electrons_per_atom": 7.6, "centre_eV": -2.92, "lower_mark_eV": -5.6, "upper_mark_eV": -1.0}, "Si 3p": {"electrons_per_atom": 2.8, "centre_eV": -3.77, "lower_mark_eV": -7.3, "upper_mark_eV": -1.3}}, "states_at_the_fermi_level_per_eV_per_atom": 0.38, "mean_states_per_eV_per_atom_in_ranges_from_the_fermi_level": {"−1.5 to 0 eV": 0.53, "−0.3 to 0 eV": 0.38, "0 to 0.3 eV": 0.33, "0 to 1.5 eV": 0.46}, "shares_at_the_fermi_level_percent": {"Ru 4d": 26, "Si 3p": 26, "Y 4d": 18, "Gd 5d": 18, "Gd 4f": 2, "the rest": 11}, "states_at_the_fermi_level_per_eV_per_atom_of_its_element": {"Gd 5d": 0.54, "Gd 4f": 0.046, "Y 4d": 0.55, "Ru 4d": 0.4, "Si 3p": 0.2}}, "ground_state": {"method": "r²SCAN", "program": "our DFT code", "energy_above_hull_meV_per_atom": 0, "magnetic_order": "ferromagnetic", "kind_of_order_is_decided_in_this_method": false}, "notes_on_the_results": {"notes": ["Within 1.5 eV of the Fermi level the density of states, per eV and atom and averaged over about 0.1 eV, is highest (0.80) at +1.30 eV. Within 1.5 eV of the Fermi level it is lowest (0.24) at +0.75 eV.", "The remaining notes are on the crystal's structure and ground state.", "The magnetic order is undecided, since the lowest states are too close to rank with confidence."]}, "run_times": {"this_property": ["Our DFT code, r²SCAN single point with density of states (8 atoms, 360 k-points, 1,920-point k-mesh for the density of states, spin-polarised): 84 s on 16 vCPUs (AMD EPYC)."]}}